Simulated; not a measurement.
{"step": "Al(CH3CH(CH2)CH3)2(acac)* → Al(CH3CH(CH2)CH3)2* + acac*", "abbreviations": {"CH3CH(CH2)CH3": "isobutyl, C4H9", "acac": "acetylacetonate, C5H7O2"}, "face": "NiAl(100)", "about": "Part of a network of reactions for the thermal atomic layer deposition of NiAl on itself. The slab was cut from the crystal at rev-vdW-DF2's lattice (a = 2.881 Å), and is 8.6 Å thick, with its lowest 57% of atoms held and Al outermost. In rev-vdW-DF2 its surface energy is 26% above that of the lowest face that was tried, (110), at chemical potentials midway between those of the film's equilibria with its two neighbouring solids. In rev-vdW-DF2's tests of this slab with Cl, CO and an adatom, a finer k-mesh than the energies' moved an energy of adsorption by up to 0.02 eV (1.4%), a wider cell (where the site was the same) by 0.007 eV (0.4%), and more held layers by 0.03 eV (1.9%), where the percentages are of those energies' mean size.", "method": "Plane-wave PAW DFT in our DFT code. rev-vdW-DF2 made the structures and vibrations, from starts that learned potentials proposed, and r²SCAN+rVV10, optB88-vdW and RPBE are single points on those structures. optB88-vdW is close kin to rev-vdW-DF2, so their agreement shows little, and RPBE has no dispersion, so it binds large fragments too weakly. A star marks what is adsorbed. Each fragment is alone in its cell on a clean face, where a film that grows is crowded and rough. Energies are electronic, with no zero-point energy unless they say so. The slab is Al72Ni54, with its lowest 72 atoms held, in a cell of 1.49 nm² by 30 Å, with a dipole correction. Its k-mesh is 2×2 shifted for structures and 3×3 shifted for energies, which are extrapolated from a Gaussian smearing of 0.2 eV. Each energy had a search for lower electronic states. rev-vdW-DF2's also tested for a magnet, and the other methods have spin only where it found one. Wavenumbers are with the slab held still, so by the reduced mass the stretch of a bond to one of its atoms is too low, by up to about half where that atom is much the lighter. Reactants and products are each at their lowest found, and apart, from runs that aren't among those timed here. Free molecules and solids were relaxed in rev-vdW-DF2 too, in cells and meshes of their own, and each method has one cutoff for them and the slab. Atoms count as bonded within 1.22 times the sum of their covalent radii plus 0.1 Å, and hollows of different stacking aren't told apart.", "search": "The learned potential PET-MAD began 64 scans, and refined the lowest. Another learned potential climbed from 32 copies of the lowest tops. DFT tried 3 of the lowest paths, and a lower one may exist. Moves between sites and conformers are taken to be faster than the step. One calculator jumped between all these structures, which is the likely cause of any warning on its trajectory's energy.", "known_errors": ["Against 15 barriers of small molecules on Ru, Rh, Ir and NiAl, derived from measurements (three are those of functionals that match molecular beams, one of them RPBE), the mean absolute error was 0.41 eV (46% of the mean size) in rev-vdW-DF2, 0.50 (55%) in r²SCAN+rVV10, 0.35 (39%) in optB88-vdW and 0.16 (18%) in RPBE. On average rev-vdW-DF2 put the 7 from the gas 0.56 eV (77%) too low, the 5 splittings on the surface 0.29 eV (31%) too low and the 3 recombinations 0.28 eV (22%) too high. In rev-vdW-DF2, 29 differences between them of over 0.2 eV (0.87 on average) were 58% off, and 86% had the right sign. So rev-vdW-DF2 missed our pass mark (0.2 eV and 25%, with differences under 50% off and 85% right in sign). RPBE met it. Trends between faces are barely tested. No measured case had a halogen, a precursor or a large ligand, or was on Mo or a silicide.", "In all 26 whole reactions that were checked against tabulated enthalpies (of metal halides, carbonyls and RuO₄), all four methods put the way from the gaseous precursor to the film too far uphill, by a mean 1.6 to 1.9 eV a molecule (47% to 57% of the mean size). Their spread doesn't show this error, and how it's shared among the steps is unknown.", "A random 162 steps were searched again on PET-MAD alone, about three times as hard and from another seed. In rev-vdW-DF2 its top was over 0.1 eV lower (about 14% of a typical barrier) in 24, and that much higher in 11. Only 10 of the lower ones were converged saddles that lead to the products, and those were at most 0.5 eV lower.", "As a test of the program alone, VASP made r²SCAN+rVV10 single points on the same structures for 1099 steps of smaller fragments without spin. Its barriers differed from our DFT code's by a mean 0.004 eV (0.6% of their mean size), and by at most 0.03."], "outcome": "On the lowest proposed path DFT couldn't converge this step's saddle, so the barrier is only an estimate, which may be too high or too low. The top is no stationary point: DFT relaxed it with its reacting coordinates held where PET-MAD's path was highest, and with springs on any other bond within the adsorbate that was about to part. An earlier saddle, 0.26 eV lower in rev-vdW-DF2, changes how the reactants are bound, and this top is from a further search that began beyond it. Its distances from the slab were held too, as a first relaxation slid away from that point or was otherwise unsound. ", "reaction_energy_eV": {"rev-vdW-DF2": 0.18, "r²SCAN+rVV10": 0.37, "optB88-vdW": 0.21, "RPBE": 0.07, "range": "0.30 eV, 145% of their mean size (0.19 eV without RPBE)", "signs": "agree"}, "in_rev-vdW-DF2": {"apart": {"Al(CH3CH(CH2)CH3)2(acac)*": "C to 1 Al (×2); O to 1 Al (×2)", "Al(CH3CH(CH2)CH3)2*": "Al to 4 Al; C to 1 Al", "acac*": "C to 1 Al (×3); O to 2 Al (×2)"}, "at_the_top": {"bonds_to_the_slab_Å": {"Al1–Al(s)": [2.54], "O33–Al(s)": [1.83], "C34–Al(s)": [2.14], "C36–Al(s)": [2.07], "O41–Al(s)": [1.76]}, "own_bonds_Å": {"Al1–C2": 2.01, "C2–C5": 1.54, "C5–C7": 1.53, "C5–C11": 1.53, "Al1–C15": 1.98, "C15–C18": 1.54, "C18–C20": 1.53, "C18–C24": 1.53, "C28–C32": 1.5, "C32–O33": 1.3, "C32–C34": 1.42, "C34–C36": 1.56, "C36–C37": 1.53, "C36–O41": 1.43}, "bader_charge_e": "not given, as its basins were doubtful", "work_function_eV": {"clean": 4.24, "with_it": 3.76}, "largest_move_of_a_slab_atom_Å": 0.12}}, "notes": ["Whatever has over nine atoms other than H is in a wider cell than the rest. Each energy is taken against its own cell's clean slab.", "No barrier was sought between the gas and its adsorbed state."], "run_times": ["a search for a fragment's poses with the learned potential PET-MAD (167 atoms): 2,220 s on 16 vCPUs (AMD EPYC).", "a search for a step's saddles with the learned potential PET-MAD, 2 runs (167 atoms): 1,988 to 9,257 s each on 16 vCPUs (Intel Xeon).", "rev-vdW-DF2 search for a saddle and its ends in our DFT code, with the learned potential PET-MAD choosing the steps, 2 runs (167 atoms): 5,286 to 7,075 s each on 16 vCPUs (AMD EPYC, Intel Xeon).", "rev-vdW-DF2 relaxation of a slab in our DFT code (126 atoms): 69 s on 16 vCPUs (Intel Xeon).", "rev-vdW-DF2 single point on a slab in our DFT code, with a search for lower electronic states, 3 runs (126 to 167 atoms): 56 to 1,028 s each on 16 vCPUs (AMD EPYC, Intel Xeon).", "r²SCAN+rVV10 single point on a slab in our DFT code, with a search for lower electronic states, 2 runs (126 to 167 atoms): 351 to 534 s each on 16 vCPUs (AMD EPYC, Intel Xeon).", "optB88-vdW single point on a slab in our DFT code, with a search for lower electronic states, 2 runs (126 to 167 atoms): 167 to 435 s each on 16 vCPUs (Intel Xeon).", "RPBE single point on a slab in our DFT code, with a search for lower electronic states, 2 runs (126 to 167 atoms): 73 to 76 s each on 16 vCPUs (AMD EPYC).", "searches for saddles and their ends with a learned potential, and not DFT (167 atoms): 34 s on one shared H100.", "rev-vdW-DF2 relaxation of a held top in our DFT code, with the learned potential PET-MAD choosing the steps (167 atoms): 117 s on 16 vCPUs (AMD EPYC).", "rev-vdW-DF2 force constants of an adsorbate by finite differences in our DFT code, 7 runs (167 atoms): 988 to 2,143 s each on 16 vCPUs (AMD EPYC, Intel Xeon)."]}